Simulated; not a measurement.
{"formula": "Sr2MnSnO6", "space_group": "P4/mmm", "property": "Mössbauer parameters", "of": {"nucleus": "119Sn"}, "method": {"name": "r²SCAN", "program": "dft", "known_error": "In our tests its isomer shifts missed 27 measured ones by 0.12 mm/s on average, and its splittings were typically a quarter off, and too large for tin(II)."}, "notes": ["The parameters are for atoms at rest. Velocities are for the γ ray of 23.87 keV. They are calculated without the U, on the structure and in the magnetic order that r²SCAN+U gave. The splitting has the sign of eQVzz, for the excited level's tabulated quadrupole moment Q of −132 mb (Stone, IAEA, INDC(NDS)-0833, 2021).", "The hyperfine field rests on the calculated magnetic order, leaves out its orbital and dipolar parts, and isn't given as a value. At Sb in Pd₂MnSb it was 15% too large (Phys. Rev. C 13, OSTI 7362589).", "The isomer shift is against CaSnO₃ or SnO₂, from the density at the nucleus by a straight line that is fitted to the measured shifts of 27 sites. How well it ranks similar crystals hasn't been tested.", "Spin–orbit coupling is left out, which can move the gradients at and beside Sn. In our tests it moved some heavy elements' by next to nothing, and Bi's in Bi₂Se₃ by over half.", "The gradients are those of the magnetic state, whose order, uneven filling of the orbitals or slight distortion can give a site a gradient or an asymmetry that the structure's symmetry forbids.", "The remaining notes are on the crystal's structure and ground state.", "In our tests on oxides, the gap in r²SCAN with a U missed measured ones by 0.5 eV on average, and was about as often too wide as too narrow.", "r²SCAN+U can choose the wrong magnetic order, or give one to a crystal that really has none."], "caution": "The crystal's structure or ground state is in some doubt; see the notes after the results.", "values": {"sites": {"Sn": {"isomer_shift_mm_per_s": -0.11, "quadrupole_splitting_mm_per_s": -0.95, "Vzz_1e21_V_per_m2": 11.4, "asymmetry": 0, "Vzz_axis": "along c (towards a neighbouring O)", "contact_hyperfine_field_T": null}}}, "structure": {"cell": {"a": 3.942, "c": 7.879}, "sites": [["Sr", "2g", 0, 0, 0.2349], ["Mn", "1c", 0.5, 0.5, 0], ["Sn", "1d", 0.5, 0.5, 0.5], ["O", "2e", 0, 0.5, 0.5], ["O", "2f", 0, 0.5, 0], ["O", "2h", 0.5, 0.5, 0.2367]], "relaxed_in": "r²SCAN+U (U = 1.7 eV on Mn)", "starting_structure": "a calculated one from the Alexandria database"}, "ground_state": {"method": "r²SCAN+U", "program": "dft", "energy_above_hull_meV_per_atom": 62, "magnetic_order": "antiferromagnetic"}, "notes_on_the_results": {"notes": ["At Sn the calculation gives a contact hyperfine field of zero.", "By Löwdin's projections, Sn's valence shell holds 0.69 s and 1.51 p electrons, of which the p orbital along the axis of Vzz holds 0.50 electrons, and the two across it 0.51 each on average. These counts move charge from anions to cations, so they compare only between sites with like neighbours, and to about 0.03 electron. In our tests an imbalance of under 0.2 electron followed the gradient poorly. In a few test crystals an s electron was worth about +3.6 mm/s of shift, and a p electron −0.4.", "The remaining notes are on the crystal's structure and ground state.", "Another structure of this formula, one from the Materials Project in space group Fm-3m, lies 20 meV per atom below the crystal."]}, "run_times": {"this_property": ["r²SCAN single point, 2 runs (20 atoms, spin-polarised): 14 s (32 k-points) and 20 s (147 k-points) on 4 vCPUs (AMD EPYC).", "r²SCAN single point with electric field gradients (20 atoms, 147 k-points, spin-polarised): 37 s on 4 vCPUs (AMD EPYC).", "r²SCAN single point (20 atoms, 147 k-points, spin-polarised): 44 s on 4 vCPUs (AMD EPYC).", "Together these used 7.7 vCPU-minutes."]}}